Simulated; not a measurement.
{"formula": "Cu2RuO5", "space_group": "C2/m", "property": "orbital make-up of the electronic states", "method": {"name": "r²SCAN+U (U = 3 eV on Cu), with Löwdin's projections of the states", "program": "our DFT code", "known_error": "In our tests on eleven compounds of Cr to Ni, VASP's U, which acts on other orbitals than our DFT code's, gave the d states 1 to 9 points more of the valence edge, in one made the lowest empty state another band's, and moved the d states' centre up by up to 0.4 eV and the anion's p down by up to 0.6 in the five where those were compared, while another choice of orbitals often changes a share by 10 to 60% of itself."}, "notes": ["Our DFT code projects the states on free atoms' orbitals, made orthogonal by Löwdin's method, and our own script averages over energy, so counts and shares are approximate.", "A shell's centre is the mean energy of the middle 80% of its filled states, over all its element's atoms, and its marks are the means around their 10% and 90% points. Its count includes its share of the bonds, so a formally empty shell has one too.", "What a shell has below the lowest energy that is counted, as in the 2s bands of N, O and F, is left out, so its count can be short.", "Energies are from the valence-band top, and states are counted down to −12 eV. A shell may have gaps between its marks, so its centre is a mean and needn't be a level. Weight in a distant band can pull a mark far out, and the centre too.", "The U lowers the filled states of the shell that it acts on and raises the empty ones, so these figures depend on its size.", "The shares of the highest filled and the lowest empty state are means over any states that are degenerate with them. Those within 0.3 eV can differ, since a flatter band nearby can outweigh that state.", "The rest of the states lies in shells that aren't named, such as most elements' outer s, or in no orbital, as between the atoms. Most metals' empty p shells aren't projected on, so their neighbours' counts and shares take in part of that weight.", "The remaining notes are on the crystal's structure and ground state.", "r²SCAN+U can choose the wrong magnetic order, or give one to a crystal that really has none.", "Where Cu is beyond divalent, the gap and the moments can be false: r²SCAN with a U gave both to LaCuO₃, whose films are paramagnetic metals (Wang et al., arXiv:2504.07369, 2025)."], "caution": "The crystal's structure or ground state is in some doubt; see the notes after the results.", "values": {"filled_shells": {"Cu 3d": {"electrons_per_atom": 9.2, "centre_eV": -4.08, "lower_mark_eV": -6.4, "upper_mark_eV": -2.1}, "Ru 4d": {"electrons_per_atom": 5.5, "centre_eV": -5.77, "lower_mark_eV": -7.6, "upper_mark_eV": -1.0}, "O 2p": {"electrons_per_atom": 4.9, "centre_eV": -4.28, "lower_mark_eV": -7.1, "upper_mark_eV": -1.6}}, "shares_within_0.3_eV_of_the_valence_band_top_percent": {"O 2p": 55, "Ru 4d": 34, "Cu 3d": 7, "the rest": 4}, "shares_within_0.3_eV_of_the_conduction_band_bottom_percent": {"Cu 3d": 35, "O 2p": 31, "Ru 4d": 26, "the rest": 8}, "shares_of_the_highest_filled_state_percent": {"O 2p": 58, "Ru 4d": 27, "Cu 3d": 13, "the rest": 3}, "shares_of_the_lowest_empty_state_percent": {"Cu 3d": 35, "Ru 4d": 31, "O 2p": 24, "the rest": 10}}, "structure": {"cell": {"a": 9.565, "b": 6.36, "c": 8.159, "beta": 121.28}, "sites": [["Cu", "4e", 0.25, 0.25, 0], ["Cu", "4i", 0.0532, 0, 0.1981], ["Ru", "4i", 0.3957, 0, 0.6829], ["O", "4i", 0.1545, 0, 0.0343], ["O", "4i", 0.2606, 0, 0.4338], ["O", "4i", 0.3082, 0, 0.8239], ["O", "8j", 0.0324, 0.2792, 0.7547]], "relaxed_in": "r²SCAN+U (U = 3 eV on Cu)", "starting_structure": "a calculated one from the Open Quantum Materials Database"}, "ground_state": {"method": "r²SCAN+U", "program": "our DFT code", "energy_above_hull_meV_per_atom": 90, "magnetic_order": "antiferromagnetic"}, "notes_on_the_results": {"notes": ["The remaining notes are on the crystal's structure and ground state.", "The electrons with a U may settle in several states, and this is the lowest that a search found in this cell.", "The crystal has moments on Ru, which has no U, and in our tests on such compounds the gap in r²SCAN+U was typically a third of HSE06's.", "The ground state leaves out spin–orbit coupling, which is strong on Ru, and can change or remove the moments, and with them the order and any gap."]}, "run_times": {"this_property": ["Our DFT code, r²SCAN+U single point with density of states (32 atoms, 75 k-points, 600-point k-mesh for the density of states, spin-polarised): 2.9 min on 16 vCPUs (AMD EPYC)."]}}